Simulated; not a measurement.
{"formula": "Zn2MnV3O8", "space_group": "C2/m", "property": "band gap and magnetic moments under pressure", "method": {"name": "r²SCAN+U (U = 1.7 eV on Mn and 1 eV on V), from cells of slightly less and more volume with the shape and atoms relaxed, at 0 K", "program": "dft", "known_error": "In our tests of r²SCAN on nine mostly stiff crystals without moments, the gap's dE/d ln V was on average 1.0 eV from the measured one and its dE/dP 7 meV per GPa, though a soft crystal's error per GPa can be many times that, and those tests say nothing of a magnet's slopes."}, "notes": ["The remaining notes are on the crystal's structure and ground state.", "In our tests on oxides, the gap in r²SCAN with a U missed measured ones by 0.5 eV on average, and was about as often too wide as too narrow.", "r²SCAN+U can choose the wrong magnetic order, or give one to a crystal that really has none."], "caution": "Some of these results are doubtful; see the notes after them.", "values": {"gap_slope_with_pressure_meV_per_GPa": 3.9, "gap_slope_with_log_volume_eV": -0.72, "least_direct_gap_slope_with_log_volume_eV": -0.62, "log_moment_slope_with_log_volume": 0.23, "hydrostatic_bulk_modulus_GPa": 184}, "structure": {"cell": {"a": 10.347, "b": 5.896, "c": 5.89, "beta": 123.73}, "sites": [["Zn", "4i", 0.3786, 0, 0.123], ["Mn", "2a", 0, 0, 0], ["V", "2c", 0, 0, 0.5], ["V", "4f", 0.25, 0.25, 0.5], ["O", "4i", 0.2329, 0, 0.7216], ["O", "4i", 0.2565, 0, 0.284], ["O", "8j", 0.013, 0.2276, 0.253]], "relaxed_in": "r²SCAN+U (U = 1.7 eV on Mn and 1 eV on V)", "starting_structure": "a guess, made by putting other elements into another crystal's structure, and relaxing or resizing it with learned potentials"}, "ground_state": {"method": "r²SCAN+U", "program": "dft", "energy_above_hull_meV_per_atom": 11, "band_gap_eV": 0.58, "magnetic_order": "ferrimagnetic"}, "notes_on_the_results": {"notes": ["With 2% less and more volume (steps of 0.02 in ln V), and the shape and atoms relaxed, in the same magnetic order, the pressure changes by +3.84 and −3.52 GPa, which is a bulk modulus of 184 GPa. Each 1% of volume changes a by 0.37%, b by 0.33% and c by 0.32%, and the angles too.", "The r²SCAN+U gap changes by +14 meV when squeezed and by −15 meV when stretched, so dE/d ln V is −0.72 eV and dE/dP is 3.9 meV per GPa.", "The least direct gap changes by +12 meV when squeezed and by −13 meV when stretched, so its dE/d ln V is −0.62 eV and its dE/dP is 3.4 meV per GPa.", "The integral of the spin density's size, which is 0.73 μB per atom, changes by −0.46% when squeezed and by +0.45% when stretched, so d ln m/d ln V is 0.23. The net moment doesn't change.", "Its elastic constants didn't settle whether the structure is mechanically stable, and these results are for it with its symmetry kept.", "A slope of under 1 eV in the volume is within the method's error, so even its sign is unsure."]}, "run_times": {"this_property": ["r²SCAN+U relaxation in a fixed cell, 7 runs (14 atoms, 245 k-points, spin-polarised): from 17 s (2 steps) to 43 s (5 steps) on 16 vCPUs (AMD EPYC), summing to 3.5 min.", "r²SCAN+U single point with band energies, 3 runs (14 atoms, 245 k-points, bands at 79 k-points, spin-polarised): 18 to 20 s each on 16 vCPUs (AMD EPYC), summing to 56 s.", "Together these used 72 vCPU-minutes."]}}